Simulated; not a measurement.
{"step": "CHCC* → CH* + C2*", "face": "RuAl(100)", "about": "Part of a network of reactions for the thermal atomic layer deposition of RuAl on itself. The slab was cut from the crystal at rev-vdW-DF2's lattice (a = 2.993 Å), and is 8.8 Å thick, with its lowest 57% of atoms held and Al outermost. In rev-vdW-DF2 it had the lowest surface energy of 8 endings of 5 low-index faces that aren't polar, each in its smallest cell, at chemical potentials midway between those of the film's equilibria with its two neighbouring solids. In rev-vdW-DF2's tests of this slab with Cl, CO and an adatom, a finer k-mesh than the energies' moved an energy of adsorption by up to 0.02 eV (0.9%), a wider cell (where the site was the same) by 0.02 eV (0.9%), and more held layers by 0.02 eV (1.2%), where the percentages are of those energies' mean size.", "method": "Plane-wave PAW DFT in our DFT code. rev-vdW-DF2 made the structures and vibrations, from starts that learned potentials proposed, and r²SCAN+rVV10, optB88-vdW and RPBE are single points on those structures. optB88-vdW is close kin to rev-vdW-DF2, so their agreement shows little, and RPBE has no dispersion, so it binds large fragments too weakly. A star marks what is adsorbed. Each fragment is alone in its cell on a clean face, where a film that grows is crowded and rough. Energies are electronic, with no zero-point energy unless they say so. The slab is Al48Ru36, with its lowest 48 atoms held, in a cell of 1.07 nm² by 25 Å, with a dipole correction. Its k-mesh is 2×2 shifted for structures and 3×3 for energies, which are extrapolated from a Gaussian smearing of 0.2 eV. Each energy had a search for lower electronic states. rev-vdW-DF2's also tested for a magnet, and the other methods have spin only where it found one. Wavenumbers are with the slab held still, so by the reduced mass the stretch of a bond to one of its atoms is too low, by up to about half where that atom is much the lighter. Reactants and products are each at their lowest found, and apart, from runs that aren't among those timed here. Atoms count as bonded within 1.22 times the sum of their covalent radii plus 0.1 Å, and hollows of different stacking aren't told apart.", "search": "The learned potential PET-MAD began 18 scans and 40 guesses with the bonds half made, and refined the lowest, which it also tried at 24 other places. Another learned potential climbed from 32 copies of the lowest tops. DFT tried 2 of the lowest paths, and a lower one may exist. Moves between sites and conformers are taken to be faster than the step. One calculator jumped between all these structures, which is the likely cause of any warning on its trajectory's energy.", "known_errors": ["Against 15 barriers of small molecules on Ru, Rh, Ir and NiAl, derived from measurements (three are those of functionals that match molecular beams, one of them RPBE), the mean absolute error was 0.41 eV (46% of the mean size) in rev-vdW-DF2, 0.50 (55%) in r²SCAN+rVV10, 0.35 (39%) in optB88-vdW and 0.16 (18%) in RPBE. On average rev-vdW-DF2 put the 7 from the gas 0.56 eV (77%) too low, the 5 splittings on the surface 0.29 eV (31%) too low and the 3 recombinations 0.28 eV (22%) too high. In rev-vdW-DF2, 29 differences between them of over 0.2 eV (0.87 on average) were 58% off, and 86% had the right sign. So rev-vdW-DF2 missed our pass mark (0.2 eV and 25%, with differences under 50% off and 85% right in sign). RPBE met it. Trends between faces are barely tested. No measured case had a halogen, a precursor or a large ligand, or was on Mo or a silicide.", "A random 162 steps were searched again on PET-MAD alone, about three times as hard and from another seed. In rev-vdW-DF2 its top was over 0.1 eV lower (about 14% of a typical barrier) in 24, and that much higher in 11. Only 10 of the lower ones were converged saddles that lead to the products, and those were at most 0.5 eV lower.", "As a test of the program alone, VASP made r²SCAN+rVV10 single points on the same structures for 1099 steps of smaller fragments without spin. Its barriers differed from our DFT code's by a mean 0.004 eV (0.6% of their mean size), and by at most 0.03."], "outcome": "The top is a saddle that was converged on DFT's forces, with a negative curvature along its mode. DFT relaxations from its two sides gave the structures before and after it. Those could stop at 0.05 eV/Å, so either may be a shelf and no true minimum.", "top_above_the_reactants_eV": {"rev-vdW-DF2": 1.91, "r²SCAN+rVV10": 1.86, "optB88-vdW": 2.05, "RPBE": 2.18, "range": "0.32 eV, 16% of their mean size (0.19 eV without RPBE)"}, "reaction_energy_eV": {"rev-vdW-DF2": 0.93, "r²SCAN+rVV10": 0.76, "optB88-vdW": 1.01, "RPBE": 1.07, "range": "0.31 eV, 33% of their mean size (0.25 eV without RPBE)", "signs": "agree"}, "rates": {"about": "By transition-state theory, at kT/h over the highest in free energy of the top and the two sides, with no tunnelling, diffusion or count of equivalent paths. Where two fragments meet, a constant is per site, and is to be multiplied by both coverages. The adsorbate's atoms vibrate harmonically on a rigid slab, with imaginary modes and those under 50 cm⁻¹ raised to that, which understates the entropy of what is loosely bound.", "°C": [200, 300, 400], "forward": {"rev-vdW-DF2_zero_point_change_to_the_top_eV": -0.1, "rev-vdW-DF2_prefactor_over_the_top_at_300_°C_per_s": "8.0e+12", "log10_rate_constant_per_s": {"rev-vdW-DF2": [-6.5, -3.1, -0.6], "r²SCAN+rVV10": [-5.9, -2.6, -0.2], "optB88-vdW": [-8.0, -4.3, -1.7], "RPBE": [-9.3, -5.4, -2.6], "range": [3.4, 2.8, 2.4], "range_without_RPBE": [2.1, 1.7, 1.5]}}, "backward": {"rev-vdW-DF2_zero_point_change_to_the_top_eV": 0.02, "rev-vdW-DF2_prefactor_over_the_top_at_300_°C_per_s": "2.5e+12", "log10_rate_constant_per_s": {"rev-vdW-DF2": [1.7, 3.5, 4.8], "r²SCAN+rVV10": [0.5, 2.5, 4.0], "optB88-vdW": [1.1, 3.1, 4.4], "RPBE": [0.4, 2.4, 3.9], "range": [1.3, 1.1, 0.9], "range_without_RPBE": [1.2, 1.0, 0.8]}}}, "in_rev-vdW-DF2": {"apart": {"CHCC*": "C to 2 Al (×2)", "CH*": "C to 4 Al and 1 Ru", "C2*": "C to 2 Al (×2)"}, "along_the_path": {"before": {"eV_against_the_top_on_the_structures_mesh": -1.29, "parting_C2–C3_Å": 1.4, "bonded": "C to 2 Al and 1 Ru (×3)"}, "top": {"eV_against_the_top_on_the_structures_mesh": 0.0, "parting_C2–C3_Å": 2.02, "bonded": "C to 2 Al and 1 Ru (×2); C to 3 Al and 1 Ru"}, "after": {"eV_against_the_top_on_the_structures_mesh": -0.96, "parting_C2–C3_Å": 3.12, "bonded": "C to 2 Al and 1 Ru (×2); C to 4 Al and 1 Ru"}}, "at_the_top": {"bonds_to_the_slab_Å": {"C1–Al(s)": [1.98, 2.08], "C1–Ru(s)": [2.46], "C2–Al(s)": [1.91, 2.5], "C2–Ru(s)": [2.4], "C3–Al(s)": [1.93, 2.31, 2.48], "C3–Ru(s)": [2.24]}, "own_bonds_Å": {"C1–C2": 1.34, "C3–H4": 1.1}, "bader_charge_e": -3.25, "bader_charges_e": {"C1": -1.17, "C2": -0.82, "C3": -1.27, "H4": 0.02}, "work_function_eV": {"clean": 3.36, "with_it": 3.82}, "d_band_centre_of_the_bonded_atoms_when_clean_eV": -1.24, "largest_move_of_a_slab_atom_Å": 0.24, "wavenumbers_cm-1": "411i 177 294 330 402 423 554 558 652 848 1406 2969", "structure_Å": "C1 0.00 0.00 1.16; C2 0.24 1.31 1.09; C3 1.86 2.52 0.94; H4 1.88 3.05 1.91; Ru(s) 0.27 0.62 -1.20; Al(s) -1.80 0.13 0.13; Al(s) 0.68 -1.54 0.13; Al(s) -0.26 2.86 0.09; Al(s) 2.50 0.90 0.10; Ru(s) 1.89 3.06 -1.23; Al(s) 3.98 3.44 0.04"}}, "run_times": ["a search for a fragment's poses with the learned potential PET-MAD (88 atoms): 374 s on 16 vCPUs (AMD EPYC).", "a search for a step's saddles with the learned potential PET-MAD (88 atoms): 674 s on 16 vCPUs (AMD EPYC).", "rev-vdW-DF2 search for a saddle and its ends in our DFT code, with the learned potential PET-MAD choosing the steps (88 atoms): 751 s on 16 vCPUs (Intel Xeon).", "rev-vdW-DF2 relaxation of a slab in our DFT code (84 atoms): 28 s on 16 vCPUs (AMD EPYC).", "rev-vdW-DF2 single point on a slab in our DFT code, with a search for lower electronic states, 3 runs (84 to 88 atoms): 19 to 360 s each on 16 vCPUs (AMD EPYC).", "r²SCAN+rVV10 single point on a slab in our DFT code, with a search for lower electronic states, 2 runs (84 to 88 atoms): 89 to 160 s each on 16 vCPUs (AMD EPYC).", "optB88-vdW single point on a slab in our DFT code, with a search for lower electronic states, 2 runs (84 to 88 atoms): 42 to 81 s each on 16 vCPUs (AMD EPYC).", "RPBE single point on a slab in our DFT code, with a search for lower electronic states, 2 runs (84 to 88 atoms): 21 to 43 s each on 16 vCPUs (AMD EPYC).", "searches for saddles and their ends with a learned potential, and not DFT (88 atoms): 8 s on one shared H100.", "rev-vdW-DF2 force constants of an adsorbate by finite differences in our DFT code (88 atoms): 373 s on 16 vCPUs (AMD EPYC)."]}